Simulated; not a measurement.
{"film": "amorphous In–Ga–Zn oxide (In:Ga:Zn = 1:4:1)", "defect": "an oxygen vacancy", "method": "Plane-wave PAW DFT in VASP 6.6.1, with the potentials In_d, Ga_d_GW, Zn, O and H, at 450 eV, in a periodic amorphous cell of about 72 metal atoms, made self-consistent at the one k-point (¼, ¼, ¼). Each run begins with a rough one in PBEsol, which in a charged cell gives a BRMIX warning, as it starts from neutral atoms. Every run is a single point at a structure that r²SCAN relaxed in our DFT code, in a cell that a learned potential had quenched. A defect's structure is a minimum from a search about one site. It needn't be the lowest there, nor its charge the stable one. The cell has one defect for about 100 O, and a uniform background cancels any charge. Its O are matched to the perfect film's by the least movement, which also names any vacant site, and a distance from the defect is from the nearest of that site and its H. r²SCAN and LAK are meta-GGAs, and HSE06 is a screened hybrid. A shift is a core electron's binding energy, as XPS sees it, less its element's mean in the perfect cell. An initial-state shift has no hole, and is that of the depth of r²SCAN's 1s level, for the metals too. A shift with the hole comes from the cost in total energy of taking an electron from one atom's O 1s, In 3d, Ga 2p or Zn 2p shell and out of the cell, while the valence electrons relax, without spin, and the atoms and the other core electrons are held. That cost less the 1s level's depth is set against its mean over eight O, or two atoms of that metal, drawn at random from the perfect cell, and the difference is added to the initial-state shift. A defect's cell is aligned with the perfect one on the levels of the half of the atoms that lie furthest from the defect. The atoms described are any hydroxyl's O, the nearest metal to any H on metal and, where electrons are trapped, the nearby metal or pair of metals whose spheres gain most s electrons in r²SCAN. Beside an H, those must also match the metals that hold the electrons in our DFT code. If that leaves no O or no metal, the most changed one is added, which is that within 4 Å whose 1s level the defect moves most, up or down. In, Ga and Zn count as bonded to O within 2.65, 2.35 and 2.5 Å, and to H within 2.45, 2.2 and 2.25, and H to O within 1.3.", "film's_making": "The film is modelled by 8 cubic, periodic and stoichiometric cells of 174 atoms, with no surface and no hydrogen of their own. A learned potential cooled each from a melt, at 10 K/ps from 1,900 to 700 K, at no pressure. r²SCAN relaxed the cells to zero pressure, though a cube keeps a shear stress of about 1 GPa, and aged them: it put a vacancy (neutral, and +2) or a proton at each O, or a hydride beside each metal atom, relaxed, undid that and relaxed again, and kept any form that was over 0.04 eV lower with no O–O or metal–metal bond. A wider search can still find lower ones. A sputtered or ALD film isn't made so, and its structure may differ.", "known_errors": "An initial-state shift can have the wrong sign beside a defect: in our first 450 or so defects, r²SCAN's hole added 0.4 to 1.0 eV at a hydroxyl, and took 0.3 to 1.0 eV from a metal with trapped electrons, 0.2 ± 0.1 from a hydride's metal and 0.1 ± 0.2 from an O beside a vacancy. Beside a charged defect that was alone, with no free carriers, the shifts would be roughly 0.2 eV higher for each positive charge and lower for each negative one, which can be 100% of them, and that isn't added. The few drawn atoms leave the zero of the shifts with a hole unsure by about 0.04 eV, or 8% of a shift of 0.5 eV. In five defects' cells, a cutoff of 600 eV or four k-points moved r²SCAN's shifts by at most 0.01 eV, or 2% of their mean size. Between gases, such shifts were within about 5% of those of PySCF with all electrons, though each metal had only two or three gases. No larger cell was tried, and no second code has repeated a film.", "lab_check": "Against hydroxyls' measured O 1s shifts in eight crystalline hydroxides and oxyhydroxides, r²SCAN's were 14% (0.16 eV) off on average, mostly too small, which passes our bar of 25%. LAK's and HSE06's were 12% off. In amorphous InGaZnO₄, ZnGa₂O₄ and ZnAl₂O₄, seven separations of O 1s from a metal's line, less the same in that metal's own oxide, were 92% (0.23 eV) off in r²SCAN, which misses that bar, though the sources themselves scatter by 0.1 to 0.3 eV. The shifts of metal–metal bonds in GaSe and InSe had the right sign and were 33% too small, but are too few for a test. No shift at a vacancy or a hydride was checked.", "series": "XPS shifts: oxygen vacancies in amorphous In–Ga–Zn oxide (In:Ga:Zn = 1:4:1)", "cell": {"name": "cell 6, site 131", "atoms_with_no_defect": "In12 Ga48 Zn12 O102", "side_Å": 13.08, "film's_density_g/cm³": 5.53}, "charge": "+2", "metals_about_the_vacant_site_in_the_perfect_film": "Ga3", "atoms_within_4_Å_of_the_defect_or_described_below,_by_their_numbers_in_this_cell,_xyz_in_Å": "the vacant site: 0.00 0.00 0.00; O 92: 1.43 -1.07 0.49; Ga 52: 2.13 0.18 -0.73; Ga 53: 0.58 -0.72 2.07; O 84: 0.22 1.12 2.24; O 132: 1.55 1.14 -2.18; Ga 44: -2.60 0.78 -1.13; O 143: -1.34 1.35 -2.24; O 80: 2.47 1.57 0.47; Zn 65: 0.21 2.44 -1.71; O 124: -0.09 3.04 0.11; Ga 51: 1.16 2.46 1.38; O 102: -1.03 -1.44 2.49; O 154: -2.84 0.99 0.69; O 167: -0.13 -2.59 -1.73; O 119: -2.90 -1.02 -1.27; In 6: -1.76 1.69 2.28; Zn 63: -2.11 -2.79 -1.63; O 113: 3.56 -0.92 -1.21", "about_this_form": ["The perfect film here is a lower form of the cell, to which the search for this defect led, though the drawn atoms are the first form's.", "The film doesn't go back once this defect is undone, so its changes include a lasting rearrangement."], "atoms": [{"line": "O 1s of atom 143", "is": "the most changed O within 4 Å", "neighbours_(and_how_many_O_each_metal_has)": "Ga at 1.77 Å (4 O), Zn at 1.89 Å (3 O), Zn at 1.97 Å (4 O)", "from_the_defect_Å": 2.94, "in_the_perfect_film": "Ga at 1.82 Å (4 O), Zn at 1.87 Å (4 O), Zn at 1.95 Å (4 O)", "moved_from_there_Å": 0.17, "initial-state_shift_in_r²SCAN_eV": 0.21, "of_which_the_change_from_the_perfect_film_eV": 0.61, "shift_with_the_hole_eV": {"r²SCAN": 0.23, "LAK": 0.23, "HSE06": 0.23}}, {"line": "Ga 2p of atom 44", "is": "the most changed metal within 4 Å", "neighbours": "O at 1.77, 1.83, 1.85 and 2.10 Å; nearest metal Ga at 2.79 Å", "from_the_defect_Å": 2.94, "in_the_perfect_film": "O at 1.82, 1.84, 1.85 and 1.86 Å; nearest metal Zn at 2.99 Å", "moved_from_there_Å": 1.15, "initial-state_shift_in_r²SCAN_eV": 0.49, "of_which_the_change_from_the_perfect_film_eV": 0.72, "shift_with_the_hole_eV": {"r²SCAN": 0.46, "LAK": 0.48, "HSE06": 0.51}}], "other_atoms_within_4_Å": {"columns": "the atom (and its neighbours), its distance from the defect in Å, its initial-state shift in r²SCAN, and the change in that from the perfect film, in eV", "rows": ["O 92 (InGa2) 1.85 0.15 0.25", "Ga 52 (4 O) 2.26 0.29 -0.08", "Ga 53 (4 O, was 5 O) 2.26 -0.06 -0.02", "O 84 (InGa2, was In2Ga2) 2.52 0.47 0.01", "O 132 (Ga2Zn) 2.91 0.48 0.27", "O 80 (Ga3) 2.97 0.14 0.01", "Zn 65 (4 O) 2.98 -0.18 0.05", "O 124 (Ga2Zn) 3.05 0.21 -0.09", "Ga 51 (4 O) 3.05 0.07 -0.28", "O 102 (Ga2Zn) 3.06 -0.05 0.17", "O 154 (InGa2) 3.08 0.46 0.11", "O 167 (Ga2Zn, was InGaZn2) 3.12 0.45 0.32", "O 119 (Ga2Zn) 3.33 -0.04 -0.23", "In 6 (4 O) 3.34 0.29 -0.12", "Zn 63 (4 O, was 5 O) 3.86 0.24 0.28", "O 113 (InGa2Zn) 3.87 0.10 -0.22"]}, "initial-state_shifts_in_r²SCAN_of_the_cell's_101_O": {"mean_change_from_the_perfect_film_of_the_11_within_4_Å_eV": 0.11, "greatest_eV": {"here": 1.14, "at_the_same_sites_in_the_perfect_film": 0.86}, "number_over_+0.8_eV": {"here": 1, "at_the_same_sites_in_the_perfect_film": 2}}, "rough_addition_to_the_shifts_beside_the_defect_if_it_were_alone,_with_no_background_or_free_carriers,_as_a_point_charge_in_the_film's_calculated_static_permittivity_eV": 0.43, "mean_seconds_for_one_hole_on_16_vCPUs,_with_the_last_two_starting_from_r²SCAN's_orbitals": {"the start in PBEsol": 299, "r²SCAN": 498, "LAK": 516, "HSE06": 3053}, "run_times": ["r²SCAN ground state, with core levels and field gradients, in VASP, 2 runs (173 to 174 atoms): 582 to 990 s each on 16 vCPUs (AMD EPYC, Intel Xeon).", "single points with a core hole in r²SCAN, then LAK, then HSE06, in VASP, 2 runs (173 atoms): 4,097 to 4,639 s each on 16 vCPUs (AMD EPYC).", "LAK ground state, with core levels and field gradients, in VASP (173 atoms): 792 s on 16 vCPUs (AMD EPYC).", "HSE06 ground state, with core levels and field gradients, in VASP (173 atoms): 3,309 s on 16 vCPUs (Intel Xeon)."]}